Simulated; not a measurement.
{"what": "The passage of one Na atom through monolayer 1T-TiS₂ with no defect.", "series": ["Metals through monolayer 1T-TiS₂ with no defect (the metal changes)", "Na through openings in monolayer 1T-TiS₂ (the opening changes)", "Na through sheets with no defect (the sheet changes)"], "method": "Plane-wave PAW DFT in our DFT code, with a smooth cutoff about 360 eV, Gaussian smearing of 0.05 eV, a dipole correction and a search for lower electronic states at each minimum and top. Structures, and every value that names no other method, are from r²SCAN+rVV10 on a shifted 2×2 k-mesh, at its own lattice constant. The values of HSE06+rVV10, rev-vdW-DF2, RPBE are single points at those structures, and not their own minima or saddles. HSE06's rVV10 has our DFT code's own fitted damping. RPBE has no dispersion. Each value under energies includes the change that r²SCAN+rVV10 gave on a shifted 4×4 k-mesh. The periodic cell is neutral, with one guest, and the sheet free-standing, with no substrate, metal film or field. Energies are static, with no zero-point or thermal terms, and with collinear spin and no spin–orbit coupling.", "search": "The learned potential PET-MAD-S 1.6 proposed the structures: it dropped the atom on up to ten spots of each face (or of one, where they're alike) and put it at 16 random places in the sheet, all within 2.3 Å of the cell's middle, and relaxed 11 ways through, of which 1 had its minima relaxed in DFT. The minima and tops given here were then relaxed in r²SCAN+rVV10, with every atom free and the cell fixed, the tops by a climbing elastic band. The atom was also dropped on any of the usual sites that those lacked in r²SCAN+rVV10 itself. The path is the lowest over all those hops, which may be joined through copies by symmetry. Hops that looked far lower than the highest weren't climbed. No path was tried on which the atom stays behind in place of one of the sheet's, so a lower route may exist. The landings and the path were chosen on the coarser k-mesh. In choosing the deepest minimum, one more within 0.15 eV of the lowest was also compared on the finer one.", "lab_check": "The barriers are unchecked, as we found no measured one for a metal's passage through a known opening. Against related measurements, mostly on supported sheets or bulk crystals, r²SCAN+rVV10 missed two of our marks. Taking a top under the free atom's energy plus 0.3 eV as passable, it gave 4 of 5 reported outcomes (3 of them inferred with DFT's help), but not the only one that was blocked, Au at bilayer silica. For K on graphene it gave a binding 46% (0.46 eV) stronger, and a height just over 7% lower, than those on graphite, against marks of 25% and 7%. It met our marks on 6 bond lengths in graphene's holes (1.2% off on average; 4 are EXAFS fits of N-doped carbon powders) and on adatoms' sites and magnetism (5 of 6 right, but not Co's site).", "known_errors": "The search can miss a lower path or minimum. A second one, with other random starts and twice the effort, moved 5 of 58 random cases' barriers by over 0.1 eV: one down by 0.4 eV (53%), and four up by 8 to 14%. Another learned potential led DFT to a barrier over 0.1 eV lower in 2 of 27 (by 4 to 5%), and to such a deeper minimum in 1 of 28 (by 7% of its binding). Cells about twice as large moved 10 barriers by 0.05 eV on average (1.5% of their mean, but 45% of the smallest), and their binding energies by up to 7%, though the cases that depend most on the k-mesh weren't among them. In 4 cases VASP, on the same structures, differed by up to 0.02 eV in the barrier (at most 8%) and up to 0.13 eV in the binding energy (29% of that one).", "definitions": "A minimum counts if the guest has pulled none of the sheet's atoms from its place, or else only where no other was found. A landing is the lowest such one that an atom dropped from that side relaxed into, which can lie within the sheet, or at which the proposed paths stopped at over 1.9 Å from the middle on that side, if the way from there has the same top. A barrier is the path's top over that landing, so it leaves out the energy to get away again afterwards. The binding energy is the free atom's and the empty sheet's, less that of the deepest minimum that counts, which needn't lie on the path. A height is over the sheet's middle plane, as that lies about the atom. The solid metal is bcc Na.", "empty_sheet": {"cell": "Ti16S32", "unstrained_lattice_constant_A": 3.411, "faces_are_alike": true, "widest_straight_channel_radius_to_the_nuclei_A": 1.14, "cell_moment_muB": {"r²SCAN+rVV10": 0.0, "HSE06+rVV10": 0.0, "rev-vdW-DF2": 0.0, "RPBE": 0.0}, "work_function_of_the_upper_face_eV": 5.98}, "free_atom_moment_muB": {"r²SCAN+rVV10": 1.0, "HSE06+rVV10": 1.0, "rev-vdW-DF2": 1.0, "RPBE": 1.0}, "energies": {"barrier_from_above_eV": {"r²SCAN+rVV10": 4.49, "HSE06+rVV10": 4.33, "rev-vdW-DF2": 4.3, "RPBE": 4.15}, "binding_energy_eV": {"r²SCAN+rVV10": 3.06, "HSE06+rVV10": 2.78, "rev-vdW-DF2": 2.82, "RPBE": 2.59}, "top_over_the_free_atom_eV": {"r²SCAN+rVV10": 1.43, "HSE06+rVV10": 1.56, "rev-vdW-DF2": 1.47, "RPBE": 1.56}, "deepest_minimum_over_the_solid_metal_eV": {"r²SCAN+rVV10": -1.93}, "top_over_the_solid_metal_eV": {"r²SCAN+rVV10": 2.57}}, "agreement": {"barrier_from_above": "The 4 functionals span 0.34 eV (8% of r²SCAN+rVV10's value), and agree on the sign.", "binding_energy": "The 4 functionals span 0.47 eV (15% of r²SCAN+rVV10's value), and agree on the sign.", "top_over_the_free_atom": "The 4 functionals span 0.13 eV (9% of r²SCAN+rVV10's value), and agree on the sign."}, "rates": {"about": "log₁₀ of the passages a second of an atom at the upper landing, by Arrhenius's law with an assumed, and not calculated, attempt frequency of 10¹³ per second. It leaves out getting away on the far side, and the atom's leaving by easier ways.", "at_100_C": {"r²SCAN+rVV10": -47.6, "HSE06+rVV10": -45.5, "rev-vdW-DF2": -45.1, "RPBE": -43.1, "spread_in_decades": 4.6}, "at_400_C": {"r²SCAN+rVV10": -20.6, "HSE06+rVV10": -19.4, "rev-vdW-DF2": -19.2, "RPBE": -18.1, "spread_in_decades": 2.5}}, "landing_from_above": {"height_A": 3.3, "nearest_neighbours_A": {"S": [2.73, 2.73, 2.73]}, "guest_hirshfeld_moment_muB": 0.0, "guest_bader_charge_e": 0.9, "largest_move_of_a_sheet_atom_A": 0.08, "cell_moment_muB": {"r²SCAN+rVV10": 0.0, "HSE06+rVV10": 0.0, "rev-vdW-DF2": 0.0, "RPBE": 0.0}, "work_function_of_the_upper_face_eV": 4.68}, "top_of_the_path": {"height_A": 0.0, "nearest_neighbours_A": {"Ti": [2.5, 2.5, 3.02, 3.02], "S": [2.56, 2.56, 2.71, 2.71, 2.81, 2.81]}, "guest_hirshfeld_moment_muB": 0.0, "guest_bader_charge_e": 0.79, "sheet_bonds_opened": ["S–Ti from 2.45 to 4.44 Å", "S–Ti from 2.45 to 4.44 Å"], "largest_move_of_a_sheet_atom_A": 1.12, "cell_moment_muB": {"r²SCAN+rVV10": 1.0, "HSE06+rVV10": 1.0, "rev-vdW-DF2": 0.99, "RPBE": 1.0}, "work_function_of_the_upper_face_eV": 5.75, "energy_of_bending_the_sheet_alone_eV": 3.2}, "path": {"about": "From above to below, in r²SCAN+rVV10, without the finer mesh. Energies count from the landing from above, and the images' include the smearing's entropy.", "steps": [{"minimum_eV": 0.0, "height_A": 3.3, "nearest_neighbours_A": {"S": [2.73, 2.73, 2.73]}}, {"hop": "not climbed, as it looked far lower than the highest"}, {"minimum_eV": 0.02, "height_A": 3.38, "nearest_neighbours_A": {"S": [2.75, 2.75, 2.75], "Ti": [3.43]}}, {"hop": "climbed", "top_eV": 4.52, "images_height_A": [3.38, 3.17, 1.6, 0.0, -1.29, -2.6, -3.29, -3.42, -3.3], "images_eV": [0.02, 1.13, 3.62, 4.52, 3.95, 2.23, 0.64, 0.09, 0.0], "images_cell_moment_muB": [0.0, 0.0, 1.0, 1.0, 1.0, 1.0, 0.0, 0.0, 0.0]}, {"minimum_eV": 0.0, "height_A": -3.3, "nearest_neighbours_A": {"S": [2.73, 2.73, 2.73]}}]}, "structures": {"about": "Cartesian positions in Å, from r²SCAN+rVV10, of the guest and of 24 of the sheet's atoms about its way.", "cell": [[13.645, 0.0, 0.0], [-6.822, 11.817, 0.0], [0.0, 0.0, 17.0]], "empty": ["Ti -0.84 1.50 0.00", "S 0.86 0.50 1.41", "S -0.86 -0.50 -1.41", "S -0.86 3.44 1.41", "S -2.55 2.47 -1.41", "Ti 0.84 -1.50 0.00", "S 2.55 -2.47 1.41", "S 0.86 -3.44 -1.41", "Ti 2.54 1.45 0.00", "S 4.26 0.49 1.41", "S 2.56 -0.49 -1.41", "Ti 0.87 4.46 0.00", "S 2.56 3.45 1.41", "S 0.85 2.45 -1.41", "Ti 4.28 -1.45 0.00", "S 4.27 2.47 -1.41", "S -4.27 -2.47 1.41", "Ti -4.28 1.45 0.00", "S -2.56 0.49 1.41", "S -4.26 -0.49 -1.41", "Ti -0.87 -4.46 0.00", "Ti -2.54 -1.45 0.00", "S -0.85 -2.45 1.41", "S -2.56 -3.45 -1.41"], "landing_from_above": ["Na -0.86 -0.49 3.27", "Ti -0.85 1.51 -0.06", "S 0.86 0.50 1.40", "S -0.85 -0.50 -1.42", "S -0.86 3.44 1.40", "S -2.57 2.46 -1.41", "Ti 0.87 -1.49 -0.06", "S 2.55 -2.46 1.40", "S 0.86 -3.46 -1.41", "Ti 2.59 1.50 -0.01", "S 4.26 0.49 1.42", "S 2.57 -0.49 -1.41", "Ti 0.85 4.45 0.00", "S 2.55 3.45 1.42", "S 0.87 2.46 -1.41", "Ti 4.27 -1.48 0.00", "S 4.28 2.46 -1.40", "S -4.26 -2.46 1.40", "Ti -4.30 1.50 -0.01", "S -2.57 0.50 1.40", "S -4.27 -0.49 -1.41", "Ti -0.86 -4.47 0.00", "Ti -2.58 -1.49 -0.06", "S -0.85 -2.47 1.40", "S -2.55 -3.46 -1.41"], "top_of_the_path": ["Na 0.00 0.00 0.00", "Ti -0.92 2.13 0.93", "S 0.87 1.05 2.16", "S -0.87 -1.05 -2.16", "S -0.93 4.04 1.99", "S -2.33 2.52 -1.01", "Ti 0.92 -2.13 -0.93", "S 2.33 -2.52 1.01", "S 0.93 -4.04 -1.99", "Ti 2.44 1.66 0.63", "S 4.29 0.38 1.51", "S 2.44 -0.32 -1.35", "Ti 0.90 4.72 0.23", "S 2.66 3.73 1.72", "S 0.71 2.49 -0.80", "Ti 4.14 -1.40 -0.08", "S 4.12 2.42 -1.18", "S -4.13 -2.42 1.18", "Ti -4.14 1.40 0.08", "S -2.44 0.31 1.35", "S -4.29 -0.38 -1.51", "Ti -0.90 -4.72 -0.23", "Ti -2.44 -1.66 -0.64", "S -0.71 -2.49 0.80", "S -2.66 -3.73 -1.72"]}, "run_times": ["relaxation with r²SCAN+rVV10 in our DFT code (3 atoms): 6 s on 8 vCPUs (AMD EPYC).", "starting structures, relaxed by the learned potential PET-MAD-S 1.6 (48 atoms): 31 s on 4 vCPUs (AMD EPYC).", "r²SCAN+rVV10 relaxations in our DFT code, with searches for lower electronic states, 8 runs (48 to 49 atoms): 81 to 169 s each on 16 vCPUs (AMD EPYC).", "a search for resting places and paths, by the learned potential PET-MAD-S 1.6 (49 atoms): 447 s on 8 vCPUs (Intel Xeon).", "r²SCAN+rVV10 climbing elastic band in our DFT code, with a search for lower electronic states at its top, 2 runs (49 atoms): 239 to 1,093 s each on 16 vCPUs (AMD EPYC).", "single points in our DFT code, with searches for lower electronic states, by r²SCAN+rVV10, rev-vdW-DF2, RPBE, 5 runs (1 to 49 atoms): 26 to 605 s each on 16 vCPUs (AMD EPYC, AMD EPYC 9755, Intel Xeon).", "HSE06+rVV10 single point in our DFT code, started from r²SCAN+rVV10's, with searches for lower electronic states, 3 runs (48 to 49 atoms): 27 to 70 s each on one H200.", "single points in our DFT code, with searches for lower electronic states, by r²SCAN+rVV10 (48 atoms): 104 s on 16 vCPUs (AMD EPYC).", "HSE06+rVV10 single point in our DFT code, started from r²SCAN+rVV10's, with searches for lower electronic states (1 atoms): 19 s on one H100.", "r²SCAN+rVV10 relaxation of the solid metal in our DFT code (1 atoms): 7 s on 8 vCPUs (AMD EPYC)."]}